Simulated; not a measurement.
{"formula": "Ga4Sb3As", "space_group": "I-42m", "property": "shifts of the vibrations at Γ with pressure", "method": {"name": "harmonic modes at Γ, from force constants by displacements in r²SCAN+rVV10, in cells with 2% less and more volume, with the shape and atoms relaxed", "program": "The DFT code, with our own scripts for the modes and their slopes", "known_error": "In our tests on 14 insulators without moments, half of 62 measured slopes, all under 10 cm⁻¹ per GPa, were met within 0.4, and nine in ten within 1.1."}, "notes": ["A Grüneisen parameter is −d ln ν/d ln V, and a slope is that times the frequency over the bulk modulus, both at zero pressure and 0 K.", "In our tests, two codes' Grüneisen parameters differed by up to 0.15 for lines above 170 cm⁻¹, and mostly by up to 0.4 for those from 90 to 150, and none under 90 was compared. For a line near 90 cm⁻¹ that pressure softens fast, they were −5.9 and −4.4.", "Polar modes are taken at their transverse frequencies.", "The values leave out spin–orbit coupling.", "The remaining notes are on the crystal's structure and ground state.", "Without spin–orbit coupling, a narrow gap in r²SCAN+rVV10 of a compound of Sb, Te, Hg or Tl can be too wide as well as too narrow.", "With spin–orbit coupling a gap in r²SCAN+rVV10 is usually too narrow, so it needn't be nearer the real one than the gap without."], "values": {"highest_mode_slope_cm-1_per_GPa": 6.0, "highest_mode_gruneisen_parameter": 1.46, "least_gruneisen_parameter_of_modes_from_50_cm-1": -1.6, "modes": [{"frequency_cm-1": 61, "symmetry": "E", "allowed_in": "Raman and infrared", "gruneisen_parameter": -1.6, "slope_cm-1_per_GPa": -1.6, "kinetic_energy_and_motion": "Sb 48%, Ga 45%"}, {"frequency_cm-1": 83, "symmetry": "E", "allowed_in": "Raman and infrared", "gruneisen_parameter": 0.0, "slope_cm-1_per_GPa": 0.0, "kinetic_energy_and_motion": "Ga 52%, Sb 39%"}, {"frequency_cm-1": 86, "symmetry": "B1", "allowed_in": "Raman", "gruneisen_parameter": -0.2, "slope_cm-1_per_GPa": -0.2, "kinetic_energy_and_motion": "Sb 62%, Ga 38%"}, {"frequency_cm-1": 90, "symmetry": "B2", "allowed_in": "Raman and infrared", "gruneisen_parameter": -0.1, "slope_cm-1_per_GPa": -0.2, "kinetic_energy_and_motion": "Ga 44%, Sb 38%, As 18%"}, {"frequency_cm-1": 155, "symmetry": "E", "allowed_in": "Raman and infrared", "gruneisen_parameter": 1.3, "slope_cm-1_per_GPa": 3.4, "kinetic_energy_and_motion": "Sb 70%, As 24%"}, {"frequency_cm-1": 175, "symmetry": "B2", "allowed_in": "Raman and infrared", "gruneisen_parameter": 1.24, "slope_cm-1_per_GPa": 3.6, "kinetic_energy_and_motion": "Sb 72%, As 19%"}, {"frequency_cm-1": 184, "symmetry": "A1", "allowed_in": "Raman", "gruneisen_parameter": 1.27, "slope_cm-1_per_GPa": 3.9, "kinetic_energy_and_motion": "Ga 100%"}, {"frequency_cm-1": 189, "symmetry": "A2", "allowed_in": "neither Raman nor infrared", "gruneisen_parameter": 1.12, "slope_cm-1_per_GPa": 3.5, "kinetic_energy_and_motion": "Ga 100%; stretches Ga–Sb"}, {"frequency_cm-1": 211, "symmetry": "E", "allowed_in": "Raman and infrared", "gruneisen_parameter": 1.62, "slope_cm-1_per_GPa": 5.7, "kinetic_energy_and_motion": "Ga 53%, Sb 46%; stretches Ga–Sb"}, {"frequency_cm-1": 215, "symmetry": "B2", "allowed_in": "Raman and infrared", "gruneisen_parameter": 1.49, "slope_cm-1_per_GPa": 5.4, "kinetic_energy_and_motion": "Ga 59%, Sb 33%; stretches Ga–Sb"}, {"frequency_cm-1": 216, "symmetry": "A1", "allowed_in": "Raman", "gruneisen_parameter": 1.08, "slope_cm-1_per_GPa": 3.9, "kinetic_energy_and_motion": "Ga 100%"}, {"frequency_cm-1": 218, "symmetry": "B1", "allowed_in": "Raman", "gruneisen_parameter": 1.65, "slope_cm-1_per_GPa": 6.0, "kinetic_energy_and_motion": "Ga 62%, Sb 38%; stretches Ga–Sb"}, {"frequency_cm-1": 225, "symmetry": "E", "allowed_in": "Raman and infrared", "gruneisen_parameter": 1.41, "slope_cm-1_per_GPa": 5.3, "kinetic_energy_and_motion": "Ga 58%, Sb 38%; stretches Ga–Sb"}, {"frequency_cm-1": 246, "symmetry": "E", "allowed_in": "Raman and infrared", "gruneisen_parameter": 1.48, "slope_cm-1_per_GPa": 6.0, "kinetic_energy_and_motion": "Ga 48%, As 44%; stretches Ga–As"}, {"frequency_cm-1": 247, "symmetry": "B2", "allowed_in": "Raman and infrared", "gruneisen_parameter": 1.46, "slope_cm-1_per_GPa": 6.0, "kinetic_energy_and_motion": "Ga 50%, As 44%; stretches Ga–As"}], "bulk_modulus_GPa": 60, "percent_change_of_axes_for_1_percent_of_volume": {"a": 0.34, "c": 0.33}}, "structure": {"cell": {"a": 5.991, "c": 11.97}, "sites": [["Ga", "8i", 0.2371, 0.2371, 0.3794], ["Sb", "2a", 0, 0, 0], ["Sb", "4d", 0, 0.5, 0.25], ["As", "2b", 0, 0, 0.5]], "relaxed_in": "r²SCAN+rVV10", "starting_structure": "a calculated one from the Open Quantum Materials Database"}, "ground_state": {"method": "r²SCAN+rVV10", "program": "dft", "energy_above_hull_meV_per_atom": 15, "magnetic_order": "none"}, "notes_on_the_results": {"notes": ["A separate calculation of its harmonic spectrum, by frozen waves, found no imaginary mode at its own wavevectors."]}, "run_times": {"this_property": ["r²SCAN+rVV10 relaxation in a fixed cell, 5 runs (8 atoms, 200 k-points): from 6 s (1 step) to 9 s (2 steps) on 16 vCPUs (AMD EPYC), summing to 38 s.", "r²SCAN+rVV10 finite-difference Γ-point phonons with their ground state, 3 runs (8 atoms, 200 k-points): 66 to 82 s each on 16 vCPUs (AMD EPYC), summing to 3.8 min.", "Together these used 71 vCPU-minutes."]}}